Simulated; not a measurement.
{"formula": "CdS", "space_group": "P6_3mc", "property": "point defect", "of": {"defect": "Y on Cd's site"}, "method": {"name": "r²SCAN+rVV10 supercell at one k-point, searched from several starting structures in PBEsol, corrected for its size, and set against HSE06's band edges, with the energies of the states that are stable or nearly so from a larger supercell of 96 atoms", "program": "VASP 6.6.1, with our DFT code for the band edges and the permittivity, and pydefect 0.10.1 for the correction", "known_error": "Twenty donors' levels were 0.15 eV from measured ones on average, but the seven deeper than 0.1 eV were 0.4 off and the worst 1.4; formation energies were 0.5 eV off for Schottky and Frenkel pairs, nearly all in halides, and a like calculation of neutral oxygen vacancies was 0.8 eV off; those tests had no larger supercell."}, "notes": ["Charges from +1 to −1 were calculated, in a supercell of 48 atoms whose images lie 10.7 Å apart. There, at one mean-value k-point, away from Γ, VASP relaxed eight defect structures with PBEsol, and then, with r²SCAN+rVV10, the best at each charge that the defect held. A relaxation stops, often at its first step in the second functional, once it is predicted to gain under 4 meV more in the first or 8 meV in the second, and that gain is counted. One that runs out of steps may have up to 50 meV left. The size correction (after Kumagai and Oba) uses a static permittivity of 8.5 to 9.1 by axis.", "A DX centre isn't ruled out, since the search has missed that deep state of charge −1 in other such donors. Only the nearest neighbours are listed, so longer bonds may be left out.", "The remaining notes are on the crystal's structure and ground state.", "The gap in r²SCAN+rVV10 is typically 20 to 30% too narrow, by our tests."], "structure": {"cell": {"a": 4.145, "c": 6.733}, "sites": [["Cd", "2b", "1/3", "2/3", 0], ["S", "2b", "1/3", "2/3", 0.377]], "relaxed_in": "r²SCAN+rVV10", "starting_structure": "a measured one from the Crystallography Open Database"}, "values": {"host_band_gap_eV": 2.23, "stable_charges": [1, 0], "further_charges_may_be_stable": true, "transition_levels": [{"charges": "+1/0", "above_valence_band_eV": 2.2, "below_conduction_band_eV": 0.03, "kind": "shallow donor"}], "formation_energy_with_fermi_level_at_valence_band_top_eV": {"+1": -0.86, "0": 1.34}, "formation_energy_with_fermi_level_in_mid_gap_eV": 0.26, "growth_for_these_energies": {"favours_the_defect": "most", "chemical_potentials_from_elements_at_0_K_eV": {"Y": -3.71, "Cd": 0.0}, "in_equilibrium_with": ["elemental Cd", "solid Y₂S₃ from the Materials Project"]}}, "ground_state": {"method": "r²SCAN+rVV10", "program": "our DFT code", "energy_above_hull_meV_per_atom": 0, "magnetic_order": "none"}, "notes_on_the_results": {"notes": ["Aligned by the mean electrostatic potential, HSE06's valence-band top lies 0.37 eV below r²SCAN+rVV10's, and its conduction-band bottom 0.26 eV above r²SCAN+rVV10's, whose gap is 1.60 eV with the supercell's settings. Unless it is said below, a deep level stays put while those edges move, so its depth changes by that edge's shift.", "With r²SCAN+rVV10, VASP also relaxed the states that are stable or nearly so in a larger supercell, of 96 atoms whose images lie 13.5 Å apart, and corrected them likewise. That changed their energies by −0.01 eV at +1. The results include those changes, while the structures and any other state's energy are the first cell's. Counting from the valence-band top, the first cell alone gave (+1/0) shallow, about 0.03 eV from the conduction-band bottom by a hydrogen-like model.", "The level (+1/0) is shallow: no deeper state of its electron was found by a search that began in PBEsol, and a hydrogen-like model with a calculated band mass of 0.17 free-electron masses binds it by roughly 0.03 eV.", "At a charge of +1, it has 4 S at 2.60 Å, where Cd had 4 S at 2.53 Å.", "With the Fermi level less than 0.86 eV above the valence-band top its energy is below zero, so it would form until it had pushed the Fermi level back."]}, "run_times": {"this_property": ["Our DFT code, r²SCAN single point, 2 runs (4 atoms): 6 s (144 k-points) and 8 s (486 k-points) on 4 vCPUs (AMD EPYC).", "Our DFT code, r²SCAN single point with band energies, 3 runs (4 atoms): from 5 s (144 k-points, bands at 3 k-points) to 6 s (245 k-points, bands at 4 k-points) on 4 vCPUs (AMD EPYC), summing to 17 s.", "Our DFT code, HSE06 single point (4 atoms, 144 k-points): 10 s on 16 vCPUs (AMD EPYC).", "Our DFT code, r²SCAN DFPT Γ-point phonons, permittivity and Born charges with their ground state (4 atoms, 196 k-points, 600-point k-mesh for the density and further k-points of its own for the field's response): 61 s on 4 vCPUs (AMD EPYC).", "pydefect, finite-size charge corrections, 8 runs: 2 s each on 4 vCPUs (Intel Xeon), summing to 16 s.", "Its runs, timed or not, include those on the perfect crystal, and any on an element, but not those behind its hull of competing phases."]}}